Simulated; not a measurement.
{"formula": "AgI3O8", "space_group": "Pnc2", "property": "point defect", "of": {"defect": "interstitial Cu"}, "method": {"name": "r²SCAN supercell at one k-point, searched from several starting structures in PBEsol, relaxed in VASP, given its energies by single points in our DFT code, corrected for its size, and set against HSE06's band edges", "program": "VASP 6.6.1 for the supercells' structures, with our DFT code for their energies, our DFT code for the band edges and the permittivity, and pydefect 0.10.1 for the correction", "known_error": "Twenty-nine levels of Ti to Cu, nearly all in tetrahedral semiconductors, were 0.2 eV from measured ones on average, but both in gaps of over 3.5 eV were 0.8 too high; formation energies were 0.5 eV off for Schottky and Frenkel pairs, nearly all in halides, and a like calculation of neutral oxygen vacancies was 0.8 eV off. All those tests but the oxygen vacancies' had VASP's energies for the supercells, and not our DFT code's. The cells weren't relaxed again in our DFT code, which would usually change the energies only slightly. A capture's relaxation and emission peak are more sensitive to that."}, "notes": ["Charges from +3 to −1 were calculated, in a supercell of 96 atoms whose images lie 11.6 Å apart. There, at one mean-value k-point, away from Γ, VASP relaxed 16 defect structures with PBEsol, and then, with r²SCAN, the best at each charge that the defect held. A relaxation stops, often at its first step in the second functional, once it is predicted to gain under 4 meV more in the first or 8 meV in the second, and that gain is counted. One that runs out of steps may have up to 50 meV left. The size correction (after Kumagai and Oba) uses a static permittivity of 8 to 22 by axis.", "The remaining notes are on the crystal's structure and ground state.", "r²SCAN puts Cu's and Ag's filled d levels too high, so such a compound's gap is typically 0.8 to 1.5 eV too narrow, and can close.", "With spin–orbit coupling a gap in r²SCAN is usually too narrow, so it needn't be nearer the real one than the gap without."], "caution": "The crystal's structure or ground state is in some doubt; see the notes after the results.", "structure": {"cell": {"a": 8.19, "b": 8.168, "c": 11.74}, "sites": [["Ag", "2a", 0, 0, 0], ["Ag", "2b", 0.5, 0, 0.028], ["I", "2a", 0, 0, 0.5731], ["I", "2b", 0.5, 0, 0.4507], ["I", "4c", 0.2542, 0.2192, 0.8221], ["I", "4c", 0.2717, 0.7445, 0.705], ["O", "4c", 0.0526, 0.1655, 0.67], ["O", "4c", 0.079, 0.2454, 0.4124], ["O", "4c", 0.2348, 0.5689, 0.6152], ["O", "4c", 0.2336, 0.5903, 0.0877], ["O", "4c", 0.2755, 0.0031, 0.8461], ["O", "4c", 0.3331, 0.5445, 0.8531], ["O", "4c", 0.4188, 0.2387, 0.4379], ["O", "4c", 0.4876, 0.7382, 0.1822]], "relaxed_in": "r²SCAN", "starting_structure": "a measured one from the Crystallography Open Database"}, "values": {"host_band_gap_eV": 3.73, "stable_charges": [2, 1, -1], "transition_levels": [{"charges": "+2/+1", "above_valence_band_eV": 0.99, "below_conduction_band_eV": 2.74}, {"charges": "+1/-1", "above_valence_band_eV": 2.17, "below_conduction_band_eV": 1.56}], "formation_energy_with_fermi_level_at_valence_band_top_eV": {"+2": -0.41, "+1": 0.57, "0": 3.25, "-1": 4.91}, "formation_energy_with_fermi_level_in_mid_gap_eV": 2.44, "growth_for_these_energies": {"chemical_potentials_from_elements_at_0_K_eV": {"Cu": -1.99}, "in_equilibrium_with": ["solid AgIO₃ from the Materials Project", "solid Cu(IO₃)₂ from the Materials Project"]}, "unpaired_electrons": {"+2": 1, "+1": 0, "-1": 0}, "capture_of_a_carrier": {"charge_before": 2, "captures": "electron", "zero_phonon_line_eV": 2.74, "relaxation_energy_eV": 0.36, "mean_phonon_energy_meV": 52, "huang_rhys_factor": null, "classical_barrier_to_nonradiative_capture_eV": null, "emission_peak_if_radiative_eV": 2.38, "emission_width_at_300_K_eV": 0.37}}, "ground_state": {"method": "r²SCAN", "program": "our DFT code", "energy_above_hull_meV_per_atom": 0, "magnetic_order": "none"}, "notes_on_the_results": {"notes": ["Aligned by the mean electrostatic potential, HSE06's valence-band top lies 0.85 eV below r²SCAN's, and its conduction-band bottom 0.33 eV above r²SCAN's, whose gap is 2.55 eV with the supercell's settings. These values leave out spin–orbit coupling, which narrows the ground state's gap by 0.22 eV. Unless it is said below, a deep level stays put while those edges move, so its depth changes by that edge's shift.", "The formation energies and levels are from single points in our DFT code with r²SCAN, at the same k-point, on the structures that VASP relaxed: the perfect cell's and the defect's at charges of +2, +1, 0 and −1. The elements' energies are our DFT code's too, as the chemical potentials are. The structures, the spins, the orbitals that decide which states count and the relaxation that follows a capture are VASP's. So are r²SCAN's own gap and band edges above, and the energy by which the perfect crystal traps a carrier, which therefore compares only roughly with the energies here. Any other structure's energy is VASP's, plus the two codes' difference at the nearest of those charges.", "The level (+1/−1) takes more than one electron at once (negative U), and there the charge 0 lies 0.51 eV higher.", "At a charge of +1, it has 4 O at 1.94 to 2.31 Å. At a charge of +2, with one unpaired electron and 46% of the atoms' spin on one Cu, it has 4 O at 1.93 to 2.24 Å. At a charge of −1, it has 2 O at 1.83 Å, and one O atom has moved 1.3 Å off its site.", "By these energies the crystal can't form from I₂ and O₂ at 1000 K and 1 bar (−1.06 eV for I and −1.10 eV for O), so the growth that needs the least of those gases is taken, whether or not it is the best. From its element at 0 K, whatever else that would form, it costs 1.99 eV less.", "At a charge of +2 the defect can capture an electron from the conduction-band bottom, which frees 2.74 eV. The atoms then move, and give 0.36 eV to phonons, so the emission peaks at 2.38 eV. Of that relaxation, 0.22 eV is the correction for the cell's size, mostly for the ions' polarisation beyond it. The motion and its forces are only those within the cell. By the forces that set off that motion, the phonons' mean energy is 52 meV. That makes the band 0.32 eV wide at half its height in the cold, and 0.37 eV at 300 K. The classical barrier to capture and the Huang–Rhys factor are too sensitive to the small forces that were left on the initial structure to be given. Any error in HSE06's gap passes into these energies. Stiff modes rule the phonons' mean energy, so a Huang–Rhys factor made from it would be a lower bound. This isn't the light of a transition within Cu's own d or f shells, which wasn't calculated. The electron is taken from its band's edge, though by this method it first traps itself in this crystal, by 1.18 eV, which would lower the zero-phonon line by as much. In our tests in GaN, this method's emission peaks were 0.15 to 0.9 eV too low.", "Where Cu has a partly filled d or f shell, its levels are less sure, since r²SCAN misplaces such a shell. At a charge of −1, besides the usual starting structures, one of the structures began with this Cu in the void that it takes at a charge of +1, and one in another void that was used for the positive charges. No such starting structure gave a lower state that holds its charge.", "With the Fermi level less than 0.21 eV above the valence-band top its energy is below zero, so it would form until it had pushed the Fermi level back.", "Each charge's spin was chosen at a k-point that splits degenerate levels, and in PBEsol unless another came close there, so a higher one may be the true one. Only its likeliest places were calculated, so a lower one may have been missed. Only the nearest neighbours are listed, so longer bonds may be left out. HSE06 often makes so wide a gap too narrow, by a few tenths of an eV or, in the widest, by over 2 eV, so levels may lie further from one edge or both than is given, and one just inside the true gap may be missed. The edges' error also passes into the formation energies of charged states, and of those with a shallow or localised carrier.", "The remaining notes are on the crystal's structure and ground state.", "The ground state's band edges weren't searched for again with spin–orbit coupling, so its gap with that may be too wide."]}, "run_times": {"this_property": ["Our DFT code, r²SCAN single point (48 atoms, 18 k-points): 40 s on 4 vCPUs (AMD EPYC).", "Our DFT code, HSE06 single point with band energies (48 atoms, 18 k-points, bands at 2 k-points): 9.1 min on 32 vCPUs (AMD EPYC).", "Our DFT code, r²SCAN single point with band energies (48 atoms, 24 k-points, bands at 4 k-points): 23 s on 16 vCPUs (AMD EPYC).", "Our DFT code, r²SCAN DFPT Γ-point phonons, permittivity and Born charges with their ground state (48 atoms, 24 k-points, further k-points of its own for the field's response): 8.5 min on 16 vCPUs (AMD EPYC).", "pydefect, finite-size charge corrections, 22 runs: 2 to 5 s each on 4 vCPUs, summing to 59 s.", "Our DFT code, r²SCAN single point, 5 runs (1 k-point): from 46 s (97 atoms, charged cell) to 14 min (97 atoms, spin-polarised, charged cell) on 4 vCPUs (Intel Xeon), summing to 20 min.", "Its runs, timed or not, include those on the perfect crystal, and any on an element, but not those behind its hull of competing phases."]}}